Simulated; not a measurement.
{"formula": "ScCoGe", "space_group": "Pnma", "property": "Raman spectrum", "method": {"name": "harmonic modes at Γ, from force constants by displacements in r²SCAN", "program": "The DFT code, with our own scripts for the modes and their symmetries", "known_error": "In our tests on 8 metals, half of 23 measured Raman lines were met within 2.1%, but three were 13 to 15% off."}, "notes": ["Only a few kinds of bond are examined in naming a mode's motion, so it may also stretch others.", "The lines' areas aren't calculated.", "The magnetic order has less symmetry than the atoms, and the modes are averaged over its domains, so any splitting that it causes is left out.", "Scattering by magnons is left out.", "The k-points can move a metal's low modes far: in our tests a denser mesh raised one by half in one metal, and made a large imaginary one real in another.", "The remaining notes are on the crystal's structure and ground state.", "r²SCAN can give a metal moments that are too large, or that the real one lacks, and can choose the wrong order."], "caution": "Some of these results are doubtful; see the notes after them.", "structure": {"cell": {"a": 6.534, "b": 4.069, "c": 6.952}, "sites": [["Sc", "4c", 0.0096, 0.25, 0.2036], ["Co", "4c", 0.3468, 0.25, 0.9401], ["Ge", "4c", 0.2134, 0.25, 0.608]], "relaxed_in": "r²SCAN", "starting_structure": "a calculated one from the Materials Project"}, "values": {"lines_allowed_by_symmetry": 18, "strongest_line_cm-1": null, "strongest_line_percent_of_area": null, "strongest_line_efficiency_1e-9_per_cm_per_sr": null, "total_efficiency_1e-9_per_cm_per_sr": null, "lines": [{"frequency_cm-1": 111, "symmetry": "Ag", "kinetic_energy_and_motion": "Ge 65%, Co 22%"}, {"frequency_cm-1": 131, "symmetry": "B1g", "kinetic_energy_and_motion": "Ge 50%, Co 26%, Sc 24%"}, {"frequency_cm-1": 138, "symmetry": "B3g", "kinetic_energy_and_motion": "Co 56%, Ge 40%"}, {"frequency_cm-1": 146, "symmetry": "Ag", "kinetic_energy_and_motion": "Co 48%, Ge 44%"}, {"frequency_cm-1": 147, "symmetry": "B2g", "kinetic_energy_and_motion": "Ge 60%, Sc 22%, Co 18%"}, {"frequency_cm-1": 178, "symmetry": "Ag", "kinetic_energy_and_motion": "Sc 93%"}, {"frequency_cm-1": 190, "symmetry": "Ag", "kinetic_energy_and_motion": "Co 68%, Sc 24%; stretches Co–Ge"}, {"frequency_cm-1": 194, "symmetry": "B2g", "kinetic_energy_and_motion": "Co 49%, Ge 41%"}, {"frequency_cm-1": 204, "symmetry": "B2g", "kinetic_energy_and_motion": "Co 93%; stretches Co–Ge"}, {"frequency_cm-1": 215, "symmetry": "B1g", "kinetic_energy_and_motion": "Co 60%, Sc 38%; stretches Co–Ge"}, {"frequency_cm-1": 219, "symmetry": "B2g", "kinetic_energy_and_motion": "Ge 55%, Co 32%; stretches Co–Ge"}, {"frequency_cm-1": 228, "symmetry": "B3g", "kinetic_energy_and_motion": "Sc 91%"}, {"frequency_cm-1": 231, "symmetry": "Ag", "kinetic_energy_and_motion": "Ge 40%, Co 40%, Sc 20%; stretches Co–Ge"}, {"frequency_cm-1": 241, "symmetry": "B2g", "kinetic_energy_and_motion": "Sc 69%, Ge 24%"}, {"frequency_cm-1": 259, "symmetry": "B2g", "kinetic_energy_and_motion": "Sc 84%, Ge 16%"}, {"frequency_cm-1": 260, "symmetry": "Ag", "kinetic_energy_and_motion": "Sc 42%, Ge 41%, Co 17%; stretches Co–Ge"}, {"frequency_cm-1": 268, "symmetry": "B3g", "kinetic_energy_and_motion": "Ge 51%, Co 44%; stretches Co–Ge"}, {"frequency_cm-1": 296, "symmetry": "B1g", "kinetic_energy_and_motion": "Ge 48%, Sc 38%; stretches Co–Ge"}], "optical_modes_by_where_symmetry_allows_them": {"Raman": "6Ag + 3B1g + 6B2g + 3B3g", "infrared": "5B1u + 2B2u + 5B3u", "neither Raman nor infrared": "3Au"}}, "ground_state": {"method": "r²SCAN", "program": "dft", "energy_above_hull_meV_per_atom": 0, "magnetic_order": "antiferromagnetic"}, "notes_on_the_results": {"notes": ["In r²SCAN the crystal has no gap, so any laser would be in resonance.", "A separate calculation of its harmonic spectrum, by frozen waves, found no imaginary mode at its own wavevectors.", "The remaining notes are on the crystal's structure and ground state.", "Learned potentials relaxed some other structures of this formula and put them higher, and DFT didn't calculate them, so one may still be lower.", "In its magnetic order, a distortion strains the crystal by up to 0.4% and shifts atoms by up to 0.01 Å, which is averaged out in the structure that is given."]}, "run_times": {"this_property": ["r²SCAN finite-difference Γ-point phonons with their ground state (24 atoms, 240 k-points, spin-polarised): 5.0 h on 16 vCPUs (Intel Xeon)."]}}